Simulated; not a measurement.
{"formula": "Ru2MnSi", "space_group": "Fm-3m", "property": "relaxed structure and ground state", "method": {"name": "r²SCAN+rVV10", "program": "dft", "in_general": "The crystal is relaxed with density functional theory in a plane-wave PAW code, using r²SCAN+rVV10, with spin. That is r²SCAN, a meta-GGA functional, with the nonlocal rVV10 term for dispersion forces. DFT starts from a learned potential's guess (PET-MAD or PET-OMat) where that lies near the starting structure, and from the starting structure too where the guess goes far. A few collinear magnetic orders are tried wherever a moment survives, and the relaxation keeps the starting symmetry unless such an order lowers it. All this is at 0 K, for perfectly ordered crystals, without zero-point energy, spin–orbit coupling or a Hubbard U.", "caveats": ["In our tests, without rVV10, r²SCAN made most magnetic metals' net moments too large, a few by over half. A weak moment can be several times too large, and even a large one may not be real."]}, "notes": ["In our tests, without rVV10, r²SCAN made most magnetic metals' net moments too large, a few by over half. A weak moment can be several times too large, and even a large one may not be real."], "caution": "Some of these results are doubtful; see the notes after them.", "values": {"volume_Å3_per_atom": 12.63, "density_g_per_cm3": 9.37, "formation_energy_eV_per_atom": -0.58, "cohesive_energy_eV_per_atom": 6.0, "band_gap_eV": 0.0, "magnetic_order": "antiferromagnetic", "net_spin_moment_μB_per_formula_unit": 0.0, "largest_atomic_spin_moment_μB": 3.27}, "structure": {"cell": {"a": 5.868}, "sites": [["Ru", "8c", 0.25, 0.25, 0.25], ["Mn", "4a", 0, 0, 0], ["Si", "4b", 0.5, 0.5, 0.5]], "relaxed_in": "r²SCAN+rVV10", "starting_structure": "a calculated one from the Materials Cloud three-dimensional crystals database, as copied in the data set Massive Atomic Diversity", "before_relaxation": {"space_group": "Fm-3m", "cell": {"a": 5.844}, "sites": [["Ru", "8c", 0.25, 0.25, 0.25], ["Mn", "4a", 0, 0, 0], ["Si", "4b", 0.5, 0.5, 0.5]]}}, "notes_on_the_results": {"notes": ["Relaxed Ru₂MnSi: space group Fm-3m, 4 atoms in the primitive cell, 12.63 Å³ per atom, 9.37 g/cm³", "Neighbours: Ru has 4 Mn at 2.54 Å, 4 Si at 2.54 Å and 6 Ru at 2.93 Å. Mn has 8 Ru at 2.54 Å and 6 Si at 2.93 Å. Si has 8 Ru at 2.54 Å and 6 Mn at 2.93 Å.", "Formation energy: −0.580 eV per atom, from hcp Ru (space group P6_3/mmc), antiferromagnetic δ-Mn (space group Im-3m, lower in r²SCAN+rVV10 than its usual form) and Si (space group Fd-3m).", "Cohesive energy: 6.00 eV per atom, from free atoms. The elements' own are Ru 6.69, Mn 3.46, Si 4.82. The calculated values leave out spin–orbit coupling, which lowers the cohesive energy of this crystal by 0.10 eV per atom, to 5.90. That estimate has only the changes in the elements' own cohesive energies.", "Magnetism: antiferromagnetic, with no net moment. Spins are opposed in half of the Mn–Mn pairs at 4.15 Å and in all at 5.87 Å. The spins form alternating (111) layers, 3.4 Å apart. The moments within atomic spheres, whose radii are about 0.4 of each atom's shortest bond and so grow with it, are Ru ±0.08, Mn ±3.27 μB.", "This is the lowest state found from four collinear starts. On the structure relaxed from parallel spins, rougher runs with fewer k-points give the states these energies in meV per Mn, by the share of Mn–Mn pairs that are opposed: this order (half at 4.15 Å and all at 5.86 Å), −74; parallel, 0; 2/3 at 4.15 Å and none at 5.86 Å, +41; 2/3 at 4.15 Å and 1/3 at 5.86 Å, +65. With each relaxed and with the full k-points, this state lies 77 meV per Mn below parallel spins.", "This order shifts atoms by up to 0.01 Å, which is averaged out in the structure above.", "Band gap (r²SCAN+rVV10): none, so it is a metal. The density of states at the Fermi level, averaged over about 0.1 eV, is 0.49 per eV per atom."]}, "run_times": {"this_calculation": ["r²SCAN+rVV10 single point, 6 runs (spin-polarised): from 8 s (4 atoms, 6×6×6 k-mesh) to 13 s (8 atoms, 432 k-points, light settings) on 4 vCPUs, summing to 56 s.", "r²SCAN+rVV10 single point, 2 runs (spin-polarised): 7 s (16 atoms, 216 k-points, light settings) and 20 s (8 atoms, 864 k-points) on 16 vCPUs.", "r²SCAN+rVV10 relaxation (4 atoms, 9×9×9 k-mesh, spin-polarised, 5 steps): 6 s on 4 vCPUs (AMD EPYC).", "r²SCAN+rVV10 relaxation, 2 runs (spin-polarised): 5 s (8 atoms, 392 k-points, 4 steps) and 8 s (4 atoms, 16×16×16 k-mesh, 2 steps) on 16 vCPUs.", "r²SCAN+rVV10 single point with band energies (8 atoms, 864 k-points, bands at 213 k-points, spin-polarised): 10 s on 16 vCPUs (AMD EPYC).", "Together these used 17 vCPU-minutes."]}}